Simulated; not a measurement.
{"formula": "Y2O3", "space_group": "C2/m", "property": "relaxed structure and formation energy", "method": {"name": "r²SCAN", "program": "dft", "known_error": "On oxides and halides in our tests, it missed measured formation enthalpies by 0.07 eV per atom and volumes by 1% on average. Its competing phases and elements may have used one too. Put on one zero, their energies agreed within 0.13 meV per atom in nine of ten, but about one magnetic run in fifty ended in another state."}, "notes": ["A learned potential took the relaxation's first steps, and DFT finished it. No distortion of lower symmetry was looked for, except any that an order of spins or orbitals brings, so the crystal may be unstable against one.", "The hull is built from a list of measured and predicted phases of these elements, in the same method. Most of those were relaxed by a learned potential and then loosely by DFT, which in a few left the potential's cell as it was.", "In our tests the cohesive energies of 22 transition metals missed by 0.4 eV per atom on average, and a compound carries its elements' errors in proportion.", "A label such as Y1 counts that element's sites, in the structure's order.", "The formation energy is relative to hcp Y (ferromagnetic in r²SCAN, unlike the real metal; the moments lower that metal by about 40 meV per Y atom) and O₂ molecules.", "A real form can lie above another if it is made at high pressure or temperature. DFT can also misrank two forms, as r²SCAN puts rutile above anatase, and hcp Co above bcc.", "The gap in r²SCAN is typically 20 to 30% too narrow, by our tests."], "values": {"formation_energy_eV_per_atom": -3.838, "energy_above_hull_meV_per_atom": 34, "cohesive_energy_eV_per_atom": 7.19, "band_gap_eV": 4.59, "gap_is_direct": false, "least_direct_gap_eV": 4.77, "density_g_per_cm3": 5.45, "volume_Å3_per_atom": 13.75, "magnetic_order": "none", "dimensions_of_bonding": 3, "is_polar": false, "nearest_neighbours_Å": {"Y–O": 2.19}, "neighbours": {"Y1": "7 O at 2.23 to 2.55 Å", "Y2": "7 O (6 at 2.23 to 2.40 and 1 at 2.71 Å)", "Y3": "6 O at 2.19 to 2.47 Å [YO₆ octahedron, uneven bonds, angles 81 to 107°; 1 more O at 3.15 Å]", "O1": "6 Y (4 at 2.47 and 2 at 2.71 Å)", "O2": "4 Y (2 at 2.20, 1 at 2.26 and 1 at 2.41 Å)", "O3": "4 Y (2 at 2.23, 1 at 2.30 and 1 at 2.55 Å)", "O4": "4 Y (1 at 2.19, 1 at 2.23 and 2 at 2.25 Å)", "O5": "5 Y (1 at 2.24, 2 at 2.40 and 2 at 2.47 Å)"}, "shortest_distances_of_other_pairs_Å": {"Y–Y": 3.24}, "lowest_mixture_of_other_formulas": [{"formula": "Y7O12", "space_group": "R-3", "share_of_atoms": 0.76, "formation_energy_eV_per_atom": -3.424, "structure_is_by_analogy": true}, {"formula": "YO", "space_group": "P6_3/mmc", "share_of_atoms": 0.24, "formation_energy_eV_per_atom": -2.989, "structure_is_from": "the Materials Project"}], "energy_above_that_mixture_meV_per_atom": -518}, "measured": ["The measured bulk modulus is 159 GPa, with its pressure derivative fixed at 4, from the equation of state (quoted by Ibáñez et al., arXiv:2005.12956, 2020).", "Measured on Y2O3 (Ia-3): band gap 5.7 eV.", "Measured on Y2O3 (Ia-3): band gap 5.6 eV (approximate value).", "Measured on Y2O3 (Ia-3): band gap 5.6 eV (approximate).", "Measured on Y2O3 (bixbyite, Ia-3): band gap 5.5 eV.", "Measured on Y2O3 (Ia-3): band gap 5.5 eV.", "Measured on Y2O3 (Ia-3): cohesive energy 7.21 eV per atom (with the zero-point motion left in, extrapolated to 0 K, from enthalpies of formation and atomisation).", "Measured on Y2O3 (Ia-3): cohesive energy 6.92 eV per atom.", "Measured on Y2O3 (cubic, Ia-3): cohesive energy 7.2726 eV per atom (0 K).", "Measured: density 5.43 g/cm³ (monoclinic).", "Measured on Y2O3 (C): formation enthalpy -1905.3 kJ/mol (298 K).", "Measured on Y2O3 (cubic, Ia-3): formation enthalpy -1905 kJ/mol, or -3.949 eV/atom (thermochemical tables).", "Measured on Y2O3 (Ia-3): formation enthalpy -1905.3 kJ/mol (298 K).", "Measured on Y2O3 (Ia-3): volume 14.89 Å³/atom (diffraction).", "Measured on Y2O3 (Ia-3): volume 14.87 Å³/atom (diffraction)."], "structure": {"cell": {"a": 13.947, "b": 3.489, "c": 8.613, "beta": 100.2}, "sites": [["Y", "4i", 0.1353, 0, 0.4875], ["Y", "4i", 0.1906, 0, 0.137], ["Y", "4i", 0.4671, 0, 0.1866], ["O", "2a", 0, 0, 0], ["O", "4i", 0.0291, 0, 0.6569], ["O", "4i", 0.2934, 0, 0.3767], ["O", "4i", 0.3254, 0, 0.0302], ["O", "4i", 0.3724, 0, 0.7177]], "relaxed_in": "r²SCAN", "before_relaxation": {"source": "a calculated one from the Materials Project", "space_group": "C2/m", "cell": {"a": 13.938, "b": 3.488, "c": 8.614, "beta": 100.15}, "sites": [["Y", "4i", 0.1353, 0, 0.4872], ["Y", "4i", 0.1906, 0, 0.1373], ["Y", "4i", 0.4668, 0, 0.1868], ["O", "2a", 0, 0, 0], ["O", "4i", 0.0291, 0, 0.6568], ["O", "4i", 0.2934, 0, 0.3766], ["O", "4i", 0.3254, 0, 0.0301], ["O", "4i", 0.3724, 0, 0.7177]]}}, "notes_on_the_results": {"notes": ["Through its 7 O, Y1 shares a face with 1 Y, edges with 7 Y, and corners with 6 Y. Through its 7 O, Y2 shares a face with 1 Y, edges with 8 Y, and corners with 6 Y. Through its 6 O, Y3 shares edges with 9 Y, and corners with 5 Y (Y–O–Y 117 to 180°).", "The crystal lies 34 meV per atom above another structure of this formula, a measured one (COD 1513300) in space group Ia-3. That structure has a formation energy of −3.871 eV per atom and 14.9 Å³ per atom, and is listed with 40 atoms in its primitive cell. On its own mesh of k-points, that structure's gap is 4.7 eV in r²SCAN.", "The relaxed crystal is itself among the listed phases, one from the Materials Project, and the Materials Project or the COD lists a sample in its space group.", "No moments survive from a start with parallel spins.", "The band gap is indirect, from Γ to the zone-boundary point k = (1, 0, 0). The least direct gap lies at a point near k = (0.82, 0, −0.13). Here k is in the reciprocal axes of the conventional cell."]}, "run_times": {"relaxation_and_ground_state": ["r²SCAN single point, 2 runs (15 atoms): 20 s (60 k-points, spin-polarised) and 21 s (225 k-points) on 4 vCPUs.", "r²SCAN relaxation (15 atoms, 60 k-points, 4 steps): 12 s on 4 vCPUs (Intel Xeon 6975P-C).", "r²SCAN single point with band energies, 3 runs (15 atoms, 60 k-points): from 8 s (bands at 11 k-points) to 16 s (bands at 89 k-points) on 4 vCPUs (Intel Xeon 6975P-C), summing to 35 s.", "Together these used 5.9 vCPU-minutes."]}}